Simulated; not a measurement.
{"series": "A molecule breaks one of a surface atom's bonds (the etchant: H₂O; the surface: 4H-SiC(0001), with one H on each top Si atom; the site: 1; the bond: to *C (a back bond); the atom's end groups: (OH)₃; the atom's bonds to the solid: 1; the earlier steps: 2 × H₂O)", "what_changes": "the proton's relay", "about": "These values are gathered from the members' own records, and the series may have further members that aren't given here. A pair of members is compared in the methods that have both. The methods disagree on it if two put it in opposite orders, each by more than any stated margin, and it's otherwise too close to tell if one is within that margin. Signs are counted likewise. A percentage is null where the mean size is within the margin. Agreement between methods doesn't show that they're right.", "quantities": [{"quantity": "the adsorption energy, in eV", "methods_and_checks": [{"for": ["H₂O"], "about": "Plane-wave PAW DFT on slabs in VASP 6.6.1, with no zero-point terms. A learned potential proposed the structures, r²SCAN+rVV10 converged them, and any other method is a single point on those. Where 17 saddles from the same search were set against experiments, mostly for small molecules on silicon and metals, r²SCAN+rVV10's energy from the gas was off by 0.38 eV on average (70% of their mean size), and too low in 16. Against seven measured activation energies of eliminations from silanes, halodisilanes and germanes in the gas, r²SCAN+rVV10 with zero-point terms was off by 0.18 eV on average (8%), and missed our mark on the changes between like reactions (0.28 eV off, or about 100% of their mean size). On those molecules ωB97M-V (7%) and CCSD(T) (5%) met our marks. The highest step of one atom's removal didn't predict the measured activation energies of eight whole etches of Si and SiO₂, and missed our mark. Three of those, all by halogens or their atoms, had a stage for which no path to a stable product was found, and the other five were off by 0.8 eV on average (about 80%). These checks, and any counts of repeated searches, are from calculations in our DFT code, another code. The quickest 26 of 28 steps that were searched afresh in both codes had the same sort of outcome, though in one a search found only a part of the path. Their r²SCAN+rVV10 barriers and other energies differed by a mean 0.018 eV (under 2%), and by at most 0.05 eV but for two reaction energies (0.13 and 0.28 eV), whose searches probably found different products. The other 2 weren't compared. RPBE has no dispersion term, so can put a state that dispersion binds, as it does a large adsorbed molecule, far too high. The methods' agreement is therefore also counted without it."}, {"for": ["none"], "about": "Plane-wave PAW DFT on slabs in VASP 6.6.1, with no zero-point terms. A learned potential proposed the structures, r²SCAN+rVV10 converged them, and any other method is a single point on those. Where 17 saddles from the same search were set against experiments, mostly for small molecules on silicon and metals, r²SCAN+rVV10's energy from the gas was off by 0.38 eV on average (70% of their mean size), and too low in 16. Against seven measured activation energies of eliminations from silanes, halodisilanes and germanes in the gas, r²SCAN+rVV10 with zero-point terms was off by 0.18 eV on average (8%), and missed our mark on the changes between like reactions (0.28 eV off, or about 100% of their mean size). On those molecules ωB97M-V (7%) and CCSD(T) (5%) met our marks. The highest step of one atom's removal didn't predict the measured activation energies of eight whole etches of Si and SiO₂, and missed our mark. Three of those, all by halogens or their atoms, had a stage for which no path to a stable product was found, and the other five were off by 0.8 eV on average (about 80%). These checks, and any counts of repeated searches, are from calculations in our DFT code, another code. The quickest 26 of 28 steps that were searched afresh in both codes had the same sort of outcome, though in one a search found only a part of the path. Their r²SCAN+rVV10 barriers and other energies differed by a mean 0.018 eV (under 2%), and by at most 0.05 eV but for two reaction energies (0.13 and 0.28 eV), whose searches probably found different products. The other 2 weren't compared. RPBE has no dispersion term, so can put a state that dispersion binds, as it does a large adsorbed molecule, far too high. The methods' agreement is therefore also counted without it. A value “on a cluster” is a hybrid's on the slab, corrected to the named method on a cluster that is cut from it, and so isn't independent of that hybrid's."}], "members": [{"member": "H₂O", "note": "Its own record lists a doubt. Earlier steps left its group in a pit, and the value includes the relief of any strain there.", "r²SCAN+rVV10": -1.17, "HSE06-D3(BJ)": -1.1, "rev-vdW-DF2": -1.09, "RPBE": -0.48}, {"member": "none", "note": "Its own record lists a doubt. Earlier steps left its group in a pit, and the value includes the relief of any strain there.", "r²SCAN+rVV10": -0.58, "HSE06-D3(BJ)": -0.54, "rev-vdW-DF2": -0.54, "RPBE": -0.21, "ωB97M-V on a cluster": -0.53}], "agreement": {"margin": 0.03, "all methods but RPBE and ωB97M-V on a cluster": {"on_each_member's_sign": {"agree": 2, "disagree": 0}, "on_each_pair's_order": {"agree": 1, "disagree": 0}}, "all methods": {"on_each_member's_sign": {"agree": 2, "disagree": 0}, "on_each_pair's_order": {"agree": 1, "disagree": 0}}, "HSE06-D3(BJ) against r²SCAN+rVV10": {"on_each_member's_sign": {"agree": 2, "disagree": 0}, "on_each_pair's_order": {"agree": 1, "disagree": 0}, "mean_difference": 0.055, "mean_absolute_difference_as_percent_of_the_mean_size": 6.3, "mean_absolute_difference_in_changes_between_members_as_percent_of_their_mean_size": 5.1}, "rev-vdW-DF2 against r²SCAN+rVV10": {"on_each_member's_sign": {"agree": 2, "disagree": 0}, "on_each_pair's_order": {"agree": 1, "disagree": 0}, "mean_difference": 0.06, "mean_absolute_difference_as_percent_of_the_mean_size": 6.9, "mean_absolute_difference_in_changes_between_members_as_percent_of_their_mean_size": 6.8}, "RPBE against r²SCAN+rVV10": {"on_each_member's_sign": {"agree": 2, "disagree": 0}, "on_each_pair's_order": {"agree": 1, "disagree": 0}, "mean_difference": 0.53, "mean_absolute_difference_as_percent_of_the_mean_size": 60.6, "mean_absolute_difference_in_changes_between_members_as_percent_of_their_mean_size": 54.2}}}, {"quantity": "the reaction energy, in eV", "methods_and_checks": [{"for": ["H₂O"], "about": "Plane-wave PAW DFT on slabs in VASP 6.6.1, with no zero-point terms. A learned potential proposed the structures, r²SCAN+rVV10 converged them, and any other method is a single point on those. Where 17 saddles from the same search were set against experiments, mostly for small molecules on silicon and metals, r²SCAN+rVV10's energy from the gas was off by 0.38 eV on average (70% of their mean size), and too low in 16. Against seven measured activation energies of eliminations from silanes, halodisilanes and germanes in the gas, r²SCAN+rVV10 with zero-point terms was off by 0.18 eV on average (8%), and missed our mark on the changes between like reactions (0.28 eV off, or about 100% of their mean size). On those molecules ωB97M-V (7%) and CCSD(T) (5%) met our marks. The highest step of one atom's removal didn't predict the measured activation energies of eight whole etches of Si and SiO₂, and missed our mark. Three of those, all by halogens or their atoms, had a stage for which no path to a stable product was found, and the other five were off by 0.8 eV on average (about 80%). These checks, and any counts of repeated searches, are from calculations in our DFT code, another code. The quickest 26 of 28 steps that were searched afresh in both codes had the same sort of outcome, though in one a search found only a part of the path. Their r²SCAN+rVV10 barriers and other energies differed by a mean 0.018 eV (under 2%), and by at most 0.05 eV but for two reaction energies (0.13 and 0.28 eV), whose searches probably found different products. The other 2 weren't compared. RPBE has no dispersion term, so can put a state that dispersion binds, as it does a large adsorbed molecule, far too high. The methods' agreement is therefore also counted without it. A relay comes back unchanged, so it can't change this energy. Any differences here only show which forms of the surface and the product each case's search found."}, {"for": ["none"], "about": "Plane-wave PAW DFT on slabs in VASP 6.6.1, with no zero-point terms. A learned potential proposed the structures, r²SCAN+rVV10 converged them, and any other method is a single point on those. Where 17 saddles from the same search were set against experiments, mostly for small molecules on silicon and metals, r²SCAN+rVV10's energy from the gas was off by 0.38 eV on average (70% of their mean size), and too low in 16. Against seven measured activation energies of eliminations from silanes, halodisilanes and germanes in the gas, r²SCAN+rVV10 with zero-point terms was off by 0.18 eV on average (8%), and missed our mark on the changes between like reactions (0.28 eV off, or about 100% of their mean size). On those molecules ωB97M-V (7%) and CCSD(T) (5%) met our marks. The highest step of one atom's removal didn't predict the measured activation energies of eight whole etches of Si and SiO₂, and missed our mark. Three of those, all by halogens or their atoms, had a stage for which no path to a stable product was found, and the other five were off by 0.8 eV on average (about 80%). These checks, and any counts of repeated searches, are from calculations in our DFT code, another code. The quickest 26 of 28 steps that were searched afresh in both codes had the same sort of outcome, though in one a search found only a part of the path. Their r²SCAN+rVV10 barriers and other energies differed by a mean 0.018 eV (under 2%), and by at most 0.05 eV but for two reaction energies (0.13 and 0.28 eV), whose searches probably found different products. The other 2 weren't compared. RPBE has no dispersion term, so can put a state that dispersion binds, as it does a large adsorbed molecule, far too high. The methods' agreement is therefore also counted without it. A value “on a cluster” is a hybrid's on the slab, corrected to the named method on a cluster that is cut from it, and so isn't independent of that hybrid's. A relay comes back unchanged, so it can't change this energy. Any differences here only show which forms of the surface and the product each case's search found."}], "members": [{"member": "H₂O", "note": "Its own record lists a doubt. Earlier steps left its group in a pit, and the value includes the relief of any strain there.", "r²SCAN+rVV10": -2.89, "HSE06-D3(BJ)": -2.64, "rev-vdW-DF2": -2.75, "RPBE": -3.67}, {"member": "none", "note": "Its own record lists a doubt. Earlier steps left its group in a pit, and the value includes the relief of any strain there.", "r²SCAN+rVV10": -2.89, "HSE06-D3(BJ)": -2.64, "rev-vdW-DF2": -2.75, "RPBE": -3.67, "ωB97M-V on a cluster": -2.74}], "agreement": {"margin": 0.03, "all methods but RPBE and ωB97M-V on a cluster": {"on_each_member's_sign": {"agree": 2, "disagree": 0}, "on_each_pair's_order": {"agree": 0, "disagree": 0, "too_close_to_tell": 1}}, "all methods": {"on_each_member's_sign": {"agree": 2, "disagree": 0}, "on_each_pair's_order": {"agree": 0, "disagree": 0, "too_close_to_tell": 1}}, "HSE06-D3(BJ) against r²SCAN+rVV10": {"on_each_member's_sign": {"agree": 2, "disagree": 0}, "on_each_pair's_order": {"agree": 0, "disagree": 0, "too_close_to_tell": 1}, "mean_difference": 0.25, "mean_absolute_difference_as_percent_of_the_mean_size": 8.7, "mean_absolute_difference_in_changes_between_members_as_percent_of_their_mean_size": null}, "rev-vdW-DF2 against r²SCAN+rVV10": {"on_each_member's_sign": {"agree": 2, "disagree": 0}, "on_each_pair's_order": {"agree": 0, "disagree": 0, "too_close_to_tell": 1}, "mean_difference": 0.14, "mean_absolute_difference_as_percent_of_the_mean_size": 4.8, "mean_absolute_difference_in_changes_between_members_as_percent_of_their_mean_size": null}, "RPBE against r²SCAN+rVV10": {"on_each_member's_sign": {"agree": 2, "disagree": 0}, "on_each_pair's_order": {"agree": 0, "disagree": 0, "too_close_to_tell": 1}, "mean_difference": -0.78, "mean_absolute_difference_as_percent_of_the_mean_size": 27.0, "mean_absolute_difference_in_changes_between_members_as_percent_of_their_mean_size": null}}}]}